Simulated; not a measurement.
{"formula": "BaTiO3", "space_group": "P4mm", "property": "point defect", "of": {"defect": "interstitial O"}, "method": {"name": "r²SCAN supercell at one k-point, searched from several starting structures in PBEsol, relaxed in VASP, given its energies by single points in our DFT code, corrected for its size, and set against HSE06's band edges, with VASP's changes of energy in a larger supercell of 130 atoms", "program": "VASP 6.6.1 for the supercells' structures, with our DFT code for their energies, our DFT code for the band edges and the permittivity, and pydefect 0.10.1 for the correction", "known_error": "This sort of defect wasn't checked systematically, but donors' levels deeper than 0.1 eV were 0.4 eV from measured ones on average, and anion vacancies' 0.6 eV; formation energies were 0.5 eV off for Schottky and Frenkel pairs, nearly all in halides, and a like calculation of neutral oxygen vacancies was 0.8 eV off; those tests had no larger supercell. All those tests but the oxygen vacancies' had VASP's energies for the supercells, and not our DFT code's. The cells weren't relaxed again in our DFT code, which would usually change the energies only slightly. A capture's relaxation and emission peak are more sensitive to that."}, "notes": ["Charges from +2 to −2 were calculated, in a supercell of 60 atoms whose images lie 9.8 Å apart. There, at one mean-value k-point, away from Γ, VASP relaxed 23 defect structures with PBEsol, and then, with r²SCAN, the best at each charge that the defect held. A relaxation stops, often at its first step in the second functional, once it is predicted to gain under 4 meV more in the first or 8 meV in the second, and that gain is counted. One that runs out of steps may have up to 50 meV left. The size correction (after Kumagai and Oba) uses a static permittivity taken as 21 to over 200 by axis. In our DFT code's perturbation theory with r²SCAN a polar vibration is imaginary, at 129i cm⁻¹, so the crystal has no static permittivity of its own, and that vibration is taken as real and very soft.", "O₂ is taken as no richer than at 1000 K and 1 bar, and all else is at 0 K.", "The remaining notes are on the crystal's structure and ground state.", "The gap in r²SCAN is typically 20 to 30% too narrow, by our tests."], "caution": "Some of these results are doubtful; see the notes after them.", "structure": {"cell": {"a": 3.972, "c": 4.113}, "sites": [["Ba", "1a", 0, 0, 0], ["Ti", "1b", 0.5, 0.5, 0.4819], ["O", "1b", 0.5, 0.5, 0.0391], ["O", "2c", 0.5, 0, 0.5222]], "relaxed_in": "r²SCAN", "starting_structure": "a measured one from the Crystallography Open Database"}, "values": {"host_band_gap_eV": 3.31, "stable_charges": null, "transition_levels": [{"charges": "+2/+1", "above_valence_band_eV": null, "below_conduction_band_eV": null}, {"charges": "+1/0", "above_valence_band_eV": 0.83, "below_conduction_band_eV": 2.48}, {"charges": "0/-2", "above_valence_band_eV": 2.5, "below_conduction_band_eV": 0.81}], "formation_energy_with_fermi_level_at_valence_band_top_eV": {"+2": null, "+1": 2.04, "0": 2.87, "-1": 5.96, "-2": 7.87}, "formation_energy_with_fermi_level_in_mid_gap_eV": 2.87, "growth_for_these_energies": {"favours_the_defect": "most", "chemical_potentials_from_elements_at_0_K_eV": {"O": -1.1}, "in_equilibrium_with": ["O₂ gas at 1000 K and 1 bar"]}, "opposite_growth": {"chemical_potentials_from_elements_at_0_K_eV": {"O": -5.39}, "in_equilibrium_with": ["solid Ti₂O from the Materials Project", "solid Ba₂TiO₄ from the Materials Project"], "adds_to_formation_energy_eV": 4.29}, "unpaired_electrons": {"+2": 0, "+1": 1, "0": 0, "-2": 0}, "capture_of_a_carrier": {"charge_before": 1, "captures": "electron", "zero_phonon_line_eV": 2.48, "relaxation_energy_eV": 0.94, "mean_phonon_energy_meV": 89, "huang_rhys_factor": null, "classical_barrier_to_nonradiative_capture_eV": null, "emission_peak_if_radiative_eV": 1.54, "emission_width_at_300_K_eV": 0.7}}, "ground_state": {"method": "r²SCAN", "program": "our DFT code", "energy_above_hull_meV_per_atom": 0, "magnetic_order": "none"}, "notes_on_the_results": {"notes": ["By its imaginary polar vibration the perfect crystal would distort at 0 K, and these numbers are for the undistorted form.", "Aligned by the mean electrostatic potential, HSE06's valence-band top lies 0.71 eV below r²SCAN's, and its conduction-band bottom 0.42 eV above r²SCAN's, whose gap is 2.18 eV with the supercell's settings. Unless it is said below, a deep level stays put while those edges move, so its depth changes by that edge's shift.", "The formation energies and levels are from single points in our DFT code with r²SCAN, at the same k-point, on the structures that VASP relaxed: the perfect cell's and the defect's at charges of +2, +1, 0, −1 and −2, and also as the trapped hole distorts it. The elements' energies are our DFT code's too, as the chemical potentials are. The structures, the spins, the orbitals that decide which states count, the changes in the larger supercell and the relaxation that follows a capture are VASP's. So are r²SCAN's own gap and band edges above, and the energy by which the perfect crystal traps a carrier, which therefore compares only roughly with the energies here.", "With r²SCAN, VASP also relaxed the states that are stable or nearly so in a larger supercell, of 130 atoms whose images lie 12.6 Å apart, and corrected them likewise. That changed their energies by +0.04 eV at +1, +0.01 eV at 0, −0.06 eV at −1 and +0.15 eV at −2. The results include those changes, while the structures, the relaxation that follows a capture and the energy of any state that wasn't run there are the first cell's. Counting from the valence-band top, the first cell alone gave (+2/+1) at 0.29 eV; (+1/0) at 0.86 eV; (0/−2) at 2.43 eV. Not all of that is settled.", "Not every state passed its checks in the larger supercell: at a charge of +2, a carrier that was held in the first cell didn't stay localised there. So that cell gives no settled energy at a charge of +2. Any figure for that charge is only rough, and takes its change from the nearest states that passed, as +0.04 eV at +2. That leaves the list of stable charges and the level (+2/+1) unsettled.", "The level (0/−2) takes more than one electron at once (negative U), and there the charge −1 lies 0.58 eV higher.", "At a charge of −2, it has 2 Ti at 1.93 Å, 1 O at 2.13 Å and 2 Ba at 2.41 Å, and one O atom has moved 0.9 Å away from it. At a charge of 0, it has 1 O at 1.44 Å, and one O atom has moved 0.7 Å away from it. At a charge of +1, with one unpaired electron and 64% of the atoms' spin on two O, it has 1 O at 1.34 Å, and one O atom has moved 0.7 Å away from it. At a charge of +2, it has 1 O at 1.33 Å.", "From its element at 0 K, whatever else that would form, it costs 1.10 eV less.", "At a charge of +1 the defect can capture an electron from the conduction-band bottom, which frees 2.48 eV. The atoms then move, by 2.0 amu^½ Å in mass-weighted distance, and give 0.94 eV to phonons, so the emission peaks at 1.54 eV. Of that relaxation, 0.34 eV is the correction for the cell's size, mostly for the ions' polarisation beyond it. The motion and its forces are only those within the cell. By the forces that set off that motion, the phonons' mean energy is 89 meV. That makes the band 0.68 eV wide at half its height in the cold, and 0.70 eV at 300 K. The classical barrier to capture and the Huang–Rhys factor are too sensitive to the small forces that were left on the initial structure to be given. Any error in HSE06's gap passes into these energies. Stiff modes rule the phonons' mean energy, so a Huang–Rhys factor made from it would be a lower bound. In our tests in GaN, this method's emission peaks were 0.15 to 0.9 eV too low.", "This method gives each carrier all of its band edge's move from r²SCAN to HSE06, or none of it, though a carrier may really take a part. Carriers that several atoms near the defect share, or that spread widely only in the larger supercell, are given none, which may leave the calculated state too low at a charge of +2 and +1. So the energy at a charge of +2 turns on that, and isn't settled. That leaves the same results unsettled.", "These numbers aren't settled, and are only for information. The charges that came out stable are +2, +1, 0 and −2. With the Fermi level at the valence-band top, the formation energy came out at 1.75 eV at a charge of +2. Counted from the valence-band top, the runs put the level (+2/+1) at 0.29 eV.", "By this method, the last hole at a charge of +2 is bound hardly more deeply, if at all, than one that traps itself in the perfect crystal, which gains perhaps 0.20 eV with its self-interaction avoided. So it may belong or pass to the host, and that charge may not be stable. Each charge's spin was chosen in PBEsol, at a k-point that splits degenerate levels, so a higher one may be the true one. Only its likeliest places were calculated, so a lower one may have been missed. Only the nearest neighbours are listed, so longer bonds may be left out. In such a compound of Ti, HSE06's gap may be too wide as well as too narrow, and the levels' depths err with it. The edges' error also passes into the formation energies of charged states, and of those with a shallow or localised carrier.", "Another form of this crystal is 2 meV per atom lower, so this one may be unstable to a distortion that this supercell can't hold."]}, "run_times": {"this_property": ["Our DFT code, r²SCAN single point, 8 runs: from 5 s (5 atoms, 128 k-points) to 69 s (61 atoms, 1 k-point, spin-polarised, charged cell) on 4 vCPUs, summing to 4.8 min.", "Our DFT code, HSE06 single point (5 atoms, 128 k-points): 11 s on 16 vCPUs (AMD EPYC).", "Our DFT code, r²SCAN single point with band energies, 2 runs (5 atoms, 250 k-points): 5 s (bands at 4 k-points) and 15 s (bands at 22 k-points) on 4 vCPUs.", "Our DFT code, r²SCAN DFPT Γ-point phonons, permittivity and Born charges with their ground state (5 atoms, 250 k-points, further k-points of its own for the field's response): 31 s on 4 vCPUs (Intel Xeon).", "pydefect, finite-size charge corrections, 37 runs: 2 to 8 s each on 4 vCPUs, summing to 2.1 min.", "Its runs, timed or not, include those on the perfect crystal, and any on an element, but not those behind its hull of competing phases."]}}